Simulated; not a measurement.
{"formula": "Rb3Ba2PuO6", "space_group": "C2/m", "property": "Bader charges", "method": {"name": "r²SCAN+U (U = 1 eV on Pu), with Bader's analysis of the density", "program": "our DFT code", "known_error": "In our tests on over 100 crystals, our DFT code's and VASP's mean charges of an element differed by 0.01 e in the median, and by about 0.3 e at most, in perchlorates, where our DFT code's match a calculation with all the electrons."}, "notes": ["A Bader charge is not an oxidation state: in a salt it's usually smaller, and in an alloy it also counts how the atoms share the space.", "Our own script averages the atoms' charges, and gives any maximum of the density on a bond between two like atoms of a non-metal or metalloid to those atoms.", "The values leave out spin–orbit coupling.", "The remaining notes are on the crystal's structure and ground state.", "r²SCAN+U can choose the wrong magnetic order, or give one to a crystal that really has none."], "caution": "The crystal's structure or ground state is in some doubt; see the notes after the results.", "structure": {"cell": {"a": 6.602, "b": 11.428, "c": 6.831, "beta": 108.87}, "sites": [["Rb", "2a", 0, 0, 0], ["Rb", "4g", 0, 0.3361, 0], ["Ba", "4h", 0, 0.1668, 0.5], ["Pu", "2d", 0, 0.5, 0.5], ["O", "4i", 0.2869, 0, 0.6868], ["O", "8j", 0.2, 0.3625, 0.6866]], "relaxed_in": "r²SCAN+U (U = 1 eV on Pu)", "starting_structure": "a calculated one from the Alexandria database"}, "values": {"mean_charges_e": {"Rb": 0.81, "Ba": 1.52, "Pu": 2.52, "O": -1.33}, "mean_basin_volumes_Å3": {"Rb": 26.1, "Ba": 25.0, "Pu": 15.2, "O": 16.8}}, "ground_state": {"method": "r²SCAN+U", "program": "our DFT code", "energy_above_hull_meV_per_atom": 0, "magnetic_order": "ferromagnetic", "kind_of_order_is_decided_in_this_method": false}, "notes_on_the_results": {"notes": ["The remaining notes are on the crystal's structure and ground state.", "The ground state's moments on plutonium are the spins alone, without the orbital moments that spin–orbit coupling brings. The real moments on plutonium, and their order, may be quite different, or they may vanish.", "The magnetic order is undecided, since the lowest states are too close to rank with confidence.", "The gap depends on the order: in r²SCAN+U and on the same k-points, another state, with opposed spins and no net moment, has a gap that is 0.06 eV wider."]}, "run_times": {"this_property": ["Our DFT code, r²SCAN+U single point with Bader charges (12 atoms, 192 k-points, spin-polarised): 25 s on 16 vCPUs (AMD EPYC)."]}}